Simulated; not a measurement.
{"formula": "Eu2GeS4", "space_group": "P2_1/m", "property": "orbital make-up of the electronic states", "method": {"name": "r²SCAN, with Löwdin's projections of the states", "program": "our DFT code", "known_error": "In our tests on 61 crystals, our DFT code and VASP agreed within 0.05 eV on a centre and 1 point on a share nine times in ten, but another choice of orbitals often changes a share by 10 to 60% of itself, and typically moves a centre by 0.1 eV, or by 0.3 for an early metal's d and 0.7 for a metal's p."}, "notes": ["Our DFT code projects the states on free atoms' orbitals, made orthogonal by Löwdin's method, and our own script averages over energy, so counts and shares are approximate.", "A shell's centre is the mean energy of the middle 80% of its filled states, over all its element's atoms, and its marks are the means around their 10% and 90% points. Its count includes its share of the bonds, so a formally empty shell has one too.", "Energies are from the valence-band top, and states are counted down to −12 eV, or −17 for Eu 5d, Ge 4s, Ge 4p and S 3p. A shell may have gaps between its marks, so its centre is a mean and needn't be a level. Weight in a distant band can pull a mark far out, and the centre too.", "The shares of the highest filled and the lowest empty state are means over any states that are degenerate with them. Those within 0.3 eV can differ, since a flatter band nearby can outweigh that state.", "The rest of the states lies in shells that aren't named, such as most elements' outer s, or in no orbital, as between the atoms. Most metals' empty p shells aren't projected on, so their neighbours' counts and shares take in part of that weight.", "The d shell of Eu is wide enough to take in part of the neighbours' states, so its weight in the filled states can be too high.", "These states are calculated without spin–orbit coupling, which would split Eu 4f.", "The remaining notes are on the crystal's structure and ground state.", "A real form can lie above another if it is made at high pressure or temperature. DFT can also misrank two forms, as r²SCAN puts rutile above anatase, and hcp Co above bcc.", "r²SCAN can make the volume of a compound of divalent Eu 5% too small.", "r²SCAN puts europium's filled 4f states too high, so the real gap may be much wider than r²SCAN's.", "r²SCAN can choose the wrong magnetic order, or give one to a crystal that really has none."], "structure": {"cell": {"a": 6.674, "b": 6.657, "c": 8.076, "beta": 107.93}, "sites": [["Eu", "2e", 0.2217, 0.25, 0.0547], ["Eu", "2e", 0.2606, 0.25, 0.5651], ["Ge", "2e", 0.7684, 0.25, 0.1973], ["S", "2e", 0.5773, 0.25, 0.3778], ["S", "2e", 0.5898, 0.25, 0.9173], ["S", "4f", 0.0072, 0.0041, 0.7427]], "relaxed_in": "r²SCAN", "starting_structure": "a calculated one from the Materials Project"}, "values": {"filled_shells": {"Eu 5d": {"electrons_per_atom": 1.3, "centre_eV": null, "lower_mark_eV": null, "upper_mark_eV": -3.0}, "Eu 4f": {"electrons_per_atom": 7.0, "centre_eV": -0.21, "lower_mark_eV": -0.4, "upper_mark_eV": -0.1}, "Ge 4s": {"electrons_per_atom": 1.1, "centre_eV": -11.96, "lower_mark_eV": -16.0, "upper_mark_eV": -8.6}, "Ge 4p": {"electrons_per_atom": 2.2, "centre_eV": null, "lower_mark_eV": null, "upper_mark_eV": -5.2}, "S 3p": {"electrons_per_atom": 4.6, "centre_eV": -4.21, "lower_mark_eV": -6.6, "upper_mark_eV": -3.0}}, "shares_within_0.3_eV_of_the_valence_band_top_percent": {"Eu 4f": 98, "S 3p": 1, "Eu 5d": 1}, "shares_within_0.3_eV_of_the_conduction_band_bottom_percent": {"Eu 5d": 44, "S 3p": 18, "Ge 4s": 16, "Eu 4f": 9, "Ge 4p": 2, "the rest": 10}, "shares_of_the_highest_filled_state_percent": {"Eu 4f": 95, "S 3p": 4, "Eu 5d": 1}, "shares_of_the_lowest_empty_state_percent": {"Eu 5d": 63, "Eu 4f": 13, "S 3p": 10, "Ge 4s": 5, "Ge 4p": 3, "the rest": 7}, "other_spins_edge_below_the_valence_band_top_eV": 2.25, "other_spins_edge_above_the_conduction_band_bottom_eV": 0.34, "top_and_bottom_have_opposite_spins": false}, "ground_state": {"method": "r²SCAN", "program": "our DFT code", "energy_above_hull_meV_per_atom": 7, "magnetic_order": "ferromagnetic"}, "notes_on_the_results": {"notes": ["Part of Eu 5d lies far down, among the s bands, which pull its lower mark down to −14.5 eV, and can pull its centre too, which comes out at −6.10 eV, so neither is given as a value.", "Part of Ge 4p lies far down, among the s bands, which pull its lower mark down to −14.2 eV, and can pull its centre too, which comes out at −8.29 eV, so neither is given as a value.", "The remaining notes are on the crystal's structure and ground state.", "The crystal lies 7 meV per atom above another structure of this formula, one from the Materials Project in space group P2_1."]}, "run_times": {"this_property": ["Our DFT code, r²SCAN single point with density of states (14 atoms, 100 k-points, 648-point k-mesh for the density of states, spin-polarised): 1.7 min on 16 vCPUs (AMD EPYC)."]}}